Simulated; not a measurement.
{"formula": "KV2O4(IO3)3", "space_group": "Ima2", "property": "the band gap in the modified Becke–Johnson potential, a semilocal stand-in for a hybrid", "method": {"name": "the mBJ potential, starting from the crystal as relaxed in r²SCAN", "program": "VASP 6.6.1", "run_in": "mBJ", "in_general": "Tran and Blaha's potential (2009) is made for gaps. It is self-consistent on the ground state's structure and magnetic order, without spin–orbit coupling. In our tests against measured gaps, it erred by 0.2 eV without bias for 29 common s–p semiconductors, where r²SCAN was 0.55 too low. mBJ averaged 0.7 too low for wide-gap insulators, 0.4 for empty d shells and 1.3 for copper(I). Open d shells can be far off. VASP gives the potential and its levels, and our own scripts find the band edges.", "caveats": ["The authors of mBJ fitted its two parameters to the measured band gaps of 23 solids, and this crystal may have been among them."]}, "values": {"band_gap_in_mBJ_in_eV": 2.01, "excess_of_the_least_direct_gap_over_the_band_gap_in_mBJ_in_eV": 0}, "structure": {"cell": {"a": 13.806, "b": 10.267, "c": 8.093}, "sites": [["K", "4b", 0.25, 0.1064, 0.0047], ["V", "8c", 0.129, 0.017, 0.4594], ["I", "4b", 0.25, 0.7199, 0.2141], ["I", "8c", 0.0113, 0.2457, 0.2268], ["O", "4a", 0, 0, 0.5043], ["O", "4b", 0.25, 0.5191, 0.8795], ["O", "4b", 0.25, 0.6525, 0.4179], ["O", "8c", 0.0408, 0.1581, 0.9037], ["O", "8c", 0.1005, 0.11, 0.2551], ["O", "8c", 0.0973, 0.6597, 0.7982], ["O", "8c", 0.1496, 0.6175, 0.1309], ["O", "8c", 0.1531, 0.141, 0.5743]], "relaxed_in": "r²SCAN", "starting_structure": "a measured one from the Crystallography Open Database"}, "notes_on_the_results": {"notes": ["Band gap in mBJ, by VASP, on the structure that r²SCAN gave: 2.01 eV, direct, at the zone-boundary point k = (1, 0, 0). Here k is in the reciprocal axes of the conventional cell.", "The potential's strength c, which follows from the cell's mean of |∇ρ|/ρ, is 1.46. Becke and Johnson's own potential has c = 1.", "Band gap in r²SCAN itself, by our DFT code in the ground state: 1.85 eV, direct, at the zone-boundary point k = (1, 0, 0)."]}, "run_times": {"this_calculation": ["VASP, mBJ ground state and band-edge search (38 atoms, 3×3×3 k-mesh): 33 min on 16 vCPUs (Intel Xeon)."]}}